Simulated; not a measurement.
{"formula": "K2O2", "space_group": "Cmce", "property": "Bader charges", "method": {"name": "r²SCAN, with Bader's analysis of the density", "program": "our DFT code", "known_error": "In our tests on over 100 crystals, our DFT code's and VASP's mean charges of an element differed by 0.01 e in the median, and by about 0.3 e at most, in perchlorates, where our DFT code's match a calculation with all the electrons."}, "notes": ["A Bader charge is not an oxidation state: in a salt it's usually smaller, and in an alloy it also counts how the atoms share the space.", "Our own script averages the atoms' charges, and gives any maximum of the density on a bond between two like atoms of a non-metal or metalloid to those atoms.", "The remaining notes are on the crystal's structure and ground state.", "The gap in r²SCAN is typically 20 to 30% too narrow, by our tests."], "structure": {"cell": {"a": 6.694, "b": 6.961, "c": 6.45}, "sites": [["K", "8e", 0.25, 0.159, 0.25], ["O", "8f", 0, 0.0874, 0.5687]], "relaxed_in": "r²SCAN", "starting_structure": "a measured one from the Crystallography Open Database"}, "values": {"mean_charges_e": {"K": 0.82, "O": -0.82}, "mean_basin_volumes_Å3": {"K": 20.0, "O": 16.7}}, "ground_state": {"method": "r²SCAN", "program": "our DFT code", "energy_above_hull_meV_per_atom": 0, "magnetic_order": "none"}, "notes_on_the_results": {"notes": ["The basins leave out 2% of the cell, where the density is under 0.001 electrons per bohr³."]}, "run_times": {"this_property": ["Our DFT code, r²SCAN single point with Bader charges (8 atoms, 256 k-points): 6 s on 4 vCPUs (AMD EPYC)."]}}